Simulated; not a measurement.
{"formula": "La6Ge2RuS14", "space_group": "P3", "property": "electronic permittivity and Born charges", "method": {"name": "HSE06 perturbation theory, with the ions held, on the structure from r²SCAN", "program": "dft", "known_error": "In our tests of HSE06 on 19 crystals without moments, the electronic permittivity was typically 2% from the measured one, and at worst 35% too low."}, "notes": ["The indices and the reflectance, at normal incidence, hold well below the gap and above the vibrations, and the polarisability is by Clausius and Mossotti's relation. A single permittivity is a mean over directions, and the single index and the reflectance follow from the mean electronic permittivity. The principal indices are listed lowest first, and the birefringence is their spread.", "Tensors have x along a and y in the plane of a and b, and a Born tensor is that of the atom at its site's listed position, with a row for each direction of the field. An element's sites are numbered in the structure's order.", "The structure's stability wasn't tested in HSE06.", "The remaining notes are on the crystal's structure and ground state.", "The gap in r²SCAN is typically 20 to 30% too narrow, by our tests."], "caution": "Some of these results are doubtful; see the notes after them.", "structure": {"cell": {"a": 10.315, "c": 5.864}, "sites": [["La", "3d", 0.0202, 0.4605, 0], ["La", "3d", 0.3117, 0.2078, 0.4952], ["Ge", "1a", 0, 0, 0.9176], ["Ge", "1b", "1/3", "2/3", 0.4128], ["Ru", "1c", "2/3", "1/3", 0.265], ["S", "1a", 0, 0, 0.289], ["S", "1b", "1/3", "2/3", 0.7844], ["S", "3d", 0.0799, 0.2266, 0.7713], ["S", "3d", 0.1902, 0.7502, 0.2666], ["S", "3d", 0.432, 0.2476, 0.0355], ["S", "3d", 0.513, 0.098, 0.4875]], "relaxed_in": "r²SCAN", "starting_structure": "a guess, made by putting other elements into another crystal's structure, and relaxing or resizing it with learned potentials"}, "values": {"electronic_permittivity": 6.35, "refractive_index": 2.52, "principal_refractive_indices": [2.496, 2.532, 2.532], "birefringence": 0.036, "reflectance_below_the_gap": 0.186, "electronic_polarisability_Å3_per_formula_unit": 82.6, "electronic_permittivity_tensor": [[6.41, 0, 0], [0, 6.41, 0], [0, 0, 6.23]], "born_charges_e": [{"site": "La1", "mean": 4.17, "tensor": [[4.98, 0.73, 0.07], [0.66, 3.72, 0.48], [-0.48, 0.06, 3.82]]}, {"site": "La2", "mean": 4.13, "tensor": [[5.02, 0.73, -0.5], [0.58, 3.68, -0.66], [-0.43, -0.42, 3.68]]}, {"site": "Ge1", "mean": 2.92, "tensor": [[2.76, -0.2, 0], [0.2, 2.76, 0], [0, 0, 3.24]]}, {"site": "Ge2", "mean": 2.91, "tensor": [[2.72, -0.19, 0], [0.19, 2.72, 0], [0, 0, 3.29]]}, {"site": "Ru", "mean": -0.79, "tensor": [[-0.81, -0.02, 0], [0.02, -0.81, 0], [0, 0, -0.74]]}, {"site": "S1", "mean": -2.09, "tensor": [[-1.93, 0.03, 0], [-0.03, -1.93, 0], [0, 0, -2.43]]}, {"site": "S2", "mean": -2.17, "tensor": [[-1.93, 0.02, 0], [-0.02, -1.93, 0], [0, 0, -2.65]]}, {"site": "S3", "mean": -2.21, "tensor": [[-2.55, 0.4, 0.19], [0.3, -2.31, -0.02], [0.2, -0.08, -1.78]]}, {"site": "S4", "mean": -2.15, "tensor": [[-2.64, -0.21, 0.12], [-0.34, -2.23, 0.22], [0.14, 0.14, -1.58]]}, {"site": "S5", "mean": -2.08, "tensor": [[-1.71, 0.33, -0.27], [0.4, -2.42, -0.15], [-0.22, -0.05, -2.11]]}, {"site": "S6", "mean": -2.11, "tensor": [[-2.44, 0.13, 0.13], [0.28, -1.65, 0.41], [0.01, 0.36, -2.26]]}]}, "ground_state": {"method": "r²SCAN", "program": "dft", "energy_above_hull_meV_per_atom": 0, "magnetic_order": "none"}, "notes_on_the_results": {"notes": ["Those differ slightly, which adds to the error of any difference between the runs, and can by itself fail a check.", "The field's k-mesh was a little too coarse. So HSE06's response is corrected by two thirds of the change that r²SCAN shows from that mesh to a converged one, since HSE06's electronic permittivity changed by about that share in our tests. Uncorrected, the mean electronic permittivity is 6.17.", "Where the gap without exact exchange is narrow or closed, as it is here, HSE06's electronic permittivity can be far off."]}, "run_times": {"this_property": ["HSE06 single point (23 atoms, 9 k-points): 38 s on 16 vCPUs (Intel Xeon).", "HSE06 DFPT permittivity and Born charges with their ground state (23 atoms, 9 k-points): 17 min on 32 vCPUs (AMD EPYC).", "r²SCAN DFPT permittivity and Born charges with their ground state (23 atoms, 9 k-points): 77 s on 16 vCPUs (Intel Xeon).", "r²SCAN DFPT permittivity and Born charges with their ground state (23 atoms, 36 k-points, further k-points of its own for the field's response): 62 s on 16 vCPUs (Intel Xeon).", "Together these used 10 vCPU-hours."]}}